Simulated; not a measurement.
{"formula": "KTlRuBr6", "space_group": "P-31c", "property": "electric field gradients and quadrupole couplings", "method": {"name": "r²SCAN+rVV10", "program": "dft", "known_error": "In our tests on 74 crystals, 83 quadrupole couplings of various elements lay typically 10% from the measured ones, and within 25% four times in five, though small ones can be far off."}, "notes": ["The gradients are for atoms at rest. Vzz is the tensor's principal value of largest size. A coupling is the size of eQVzz/h, for the isotope's tabulated quadrupole moment Q (Stone, IAEA, INDC(NDS)-0833, 2021).", "Spin–orbit coupling is left out, which can move the gradients at and beside Tl. In our tests it moved some heavy elements' by next to nothing, and Bi's in Bi₂Se₃ by over half.", "We haven't compared a gradient at Tl with measurement, so the known error doesn't cover it."], "caution": "The crystal's structure or ground state is in some doubt; see the notes after the results.", "values": {"sites": {"K": {"Vzz_1e21_V_per_m2": -0.7, "asymmetry": 0.0, "isotope": "39K", "quadrupole_coupling_size_MHz": 1.01, "highest_NQR_line_MHz": 0.507}, "Tl": {"Vzz_1e21_V_per_m2": 9.88, "asymmetry": 0.0}, "Ru": {"Vzz_1e21_V_per_m2": 0.29, "asymmetry": 0.0, "isotope": "101Ru", "quadrupole_coupling_size_MHz": 3.23, "highest_NQR_line_MHz": 0.97}, "Br": {"Vzz_1e21_V_per_m2": -30.3, "asymmetry": 0.57, "Vzz_axis": "at 90° to its shortest bond (to Ru)", "isotope": "79Br", "quadrupole_coupling_size_MHz": 227, "highest_NQR_line_MHz": 119}}}, "structure": {"cell": {"a": 7.067, "c": 13.321}, "sites": [["K", "2b", 0, 0, 0], ["Tl", "2c", "1/3", "2/3", 0.25], ["Ru", "2d", "2/3", "1/3", 0.25], ["Br", "12i", 0.0403, 0.3834, 0.6413]], "relaxed_in": "r²SCAN+rVV10", "starting_structure": "a calculated one from the Alexandria database"}, "ground_state": {"method": "r²SCAN+rVV10", "program": "dft", "energy_above_hull_meV_per_atom": 71, "magnetic_order": "none"}, "notes_on_the_results": {"notes": ["By Löwdin's projections, Br's p orbital along the axis of Vzz holds 1.96 electrons, and the two across it 1.69 each on average. These counts move charge from anions to cations, so they compare only between sites with like neighbours, and to about 0.03 electron. In our tests such counts followed large changes of a gradient, but not always those of about 10%.", "The remaining notes are on the crystal's structure and ground state.", "At its size, the gap in r²SCAN+rVV10 is typically 20 to 40% too narrow, by our tests, and can be under half the real one."]}, "run_times": {"this_property": ["r²SCAN+rVV10 single point with electric field gradients (18 atoms, 75 k-points): 11 s on 16 vCPUs (Intel Xeon).", "r²SCAN+rVV10 single point (18 atoms, 75 k-points): 11 s on 16 vCPUs (Intel Xeon).", "Together these used 5.9 vCPU-minutes."]}}